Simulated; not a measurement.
{"formula": "LaUSe4", "space_group": "C2/m", "property": "band gap", "method": {"name": "HSE06, without phonons or spin–orbit coupling", "program": "dft", "known_error": "We have no test on such magnets, and in our tests on four magnetic dioxides of actinides HSE06 missed the measured gap by 0.3 eV on average."}, "notes": ["Whether the gap is direct is judged in the zone of the magnetic cell, which is twice as large as the crystal's primitive cell and folds its bands.", "Spin–orbit coupling, which is left out, splits a partly filled f shell, and may change this gap markedly.", "The remaining notes are on the crystal's structure and ground state.", "A partly filled 5f shell has several states in r²SCAN, and a calculation can end in one that is up to 0.1 eV per atom above the lowest, with another gap and another ranking of the magnetic orders.", "The ground state's moments on uranium are the spins alone, without the orbital moments that spin–orbit coupling brings. The real moments on uranium, and their order, may be quite different, or they may vanish.", "r²SCAN puts the filled 5f levels of uranium too high and the empty ones too low, so the real gap may be much wider than r²SCAN's.", "r²SCAN+rVV10 can choose the wrong magnetic order, or give one to a crystal that really has none."], "structure": {"cell": {"a": 11.95, "b": 4.294, "c": 7.497, "beta": 102.86}, "sites": [["La", "2a", 0, 0, 0], ["U", "2d", 0, 0.5, 0.5], ["Se", "4i", 0.1223, 0, 0.4004], ["Se", "4i", 0.3729, 0, 0.1506]], "relaxed_in": "r²SCAN+rVV10", "starting_structure": "a calculated one from the Alexandria database"}, "values": {"band_gap_eV": 1.69, "gap_type": "indirect", "least_direct_gap_eV": 1.79, "band_gap_with_spin_orbit_eV": null}, "ground_state": {"method": "r²SCAN+rVV10", "program": "dft", "energy_above_hull_meV_per_atom": 151, "band_gap_eV": 1.07, "band_gap_with_spin_orbit_eV": 0.88, "magnetic_order": "antiferromagnetic"}, "notes_on_the_results": {"notes": ["HSE06 with spin–orbit coupling isn't set up here for magnets. The change that the coupling makes in r²SCAN+rVV10 would leave a gap of 1.50 eV, but what it does to this partly filled shell there needn't hold in HSE06."]}, "run_times": {"this_property": ["HSE06 single point with band energies, 2 runs (12 atoms, 18 k-points, bands at 11 k-points, spin-polarised): 15 to 16 min each on 16 vCPUs (Intel Xeon).", "PBEsol+U single point, 2 runs (12 atoms, 12 k-points, spin-polarised): 21 to 32 s each on 4 vCPUs (Intel Xeon).", "PBEsol+U search for the lowest filling of the orbitals (12 atoms, 12 k-points, spin-polarised, light settings): 40 s on 4 vCPUs (Intel Xeon).", "Together these used 8.3 vCPU-hours."]}}